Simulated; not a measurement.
{"formula": "ThSi2", "space_group": "P6/mmm", "property": "relaxed structure and ground state", "method": {"name": "LAK", "program": "VASP 6.6.1", "in_general": "The crystal is relaxed with density functional theory in VASP, a plane-wave PAW code, using LAK, a meta-GGA functional, with spin. DFT starts from a learned potential's guess (PET-MAD or PET-OMat) where that lies near the starting structure, and from the starting structure too where the guess goes far. A few collinear magnetic orders are tried wherever a moment survives, and the relaxation keeps the starting symmetry unless such an order lowers it. All this is at 0 K, for perfectly ordered crystals, without zero-point energy, spin–orbit coupling, a Hubbard U or long-range dispersion forces. VASP gives the energies, forces and stresses, and our own optimiser moves the atoms and the cell, with the stress corrected for the finite cutoff.", "caveats": ["Real samples usually lack some of their Si. This is the ideal structure, with none missing."]}, "notes": ["Thorium has no stable isotope, so this crystal is radioactive."], "structure": {"cell": {"a": 4.111, "c": 4.236}, "sites": [["Th", "1a", 0, 0, 0], ["Si", "2d", "1/3", "2/3", 0.5]], "relaxed_in": "LAK", "starting_structure": "a measured one from the Crystallography Open Database", "before_relaxation": {"space_group": "P6/mmm", "cell": {"a": 4.136, "c": 4.126}, "sites": [["Th", "1a", 0, 0, 0], ["Si", "2d", "1/3", "2/3", 0.5]]}}, "values": {"volume_Å3_per_atom": 20.67, "density_g_per_cm3": 7.72, "formation_energy_eV_per_atom": -0.575, "band_gap_eV": 0.0, "magnetic_order": "none"}, "measured": ["Measured at an unlisted temperature: a = 4.136 Å and c = 4.126 Å (Brown, Acta Crystallographica 14, 860, 1961; COD 2310354). The relaxed volume is 1.4% larger."], "notes_on_the_results": {"notes": ["Relaxed ThSi₂: space group P6/mmm, 3 atoms in the primitive cell, 20.67 Å³ per atom, 7.72 g/cm³", "Neighbours: Th has 12 Si at 3.18 Å. Si has 3 Si at 2.37 Å and 6 Th at 3.18 Å.", "Formation energy: −0.575 eV per atom, from fcc Th (space group Fm-3m) and Si (space group Fd-3m).", "Magnetism: no moments. No lower state came from starting with parallel spins. The first, coarse run had moments, which died in the relaxation.", "Band gap (LAK): none, so it is a metal. The density of states at the Fermi level, averaged over about 0.1 eV, is 0.43 per eV per atom."]}, "run_times": {"this_calculation": ["VASP, LAK single point, 3 runs (3 atoms, light settings): from 20 s (8×8×8 k-mesh) to 34 s (8×8×8 k-mesh, spin-polarised) on 4 vCPUs (AMD EPYC), summing to 80 s.", "The learned potential PET-OMat, finite-difference Hessian to precondition DFT's relaxation, 3 runs (3 atoms): 6 to 7 s each on 4 vCPUs (Intel Xeon), summing to 20 s.", "VASP, LAK relaxation, 3 runs (3 atoms, 4 steps): from 2.2 min (392 k-points, spin-polarised) to 2.7 min (13×13×13 k-mesh) on 4 vCPUs (AMD EPYC), summing to 7.2 min.", "VASP, LAK single point with band energies (3 atoms, 900 k-points, bands at 171 k-points): 85 s on 4 vCPUs (AMD EPYC).", "Together these used 41 vCPU-minutes."]}}